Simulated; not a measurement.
{"formula": "Al2S3", "space_group": "I4_1/amd", "property": "surface energy and band edges", "of": {"face": "(0 0 1)", "termination": "2 S, with 2 Al at 0.16 Å beneath it as cut"}, "method": {"name": "r²SCAN on a slab, with HSE06 for the band edges that are marked so", "program": "dft", "known_error": "In our tests on ten faces, ionisation energies were on average 0.4 eV off in HSE06 and 0.8 in r²SCAN, and up to 1.1 and 1.7 too low (MgO), and seven faces' affinities 0.3 and 0.4 eV off on average, and up to 0.9 and 1.2; the surface energy is untested."}, "notes": ["The band edges are the crystal's own, and leave out the face's states in the gap.", "The cut breaks 8.1 Al–S (2.45 Å) bonds per nm², for the two new faces together.", "The slab is bare and stoichiometric. A learned potential (PET-OMat) chose its cut and starting positions, from which r²SCAN relaxed it, with its middle held. A reconstruction may have been missed.", "The remaining notes are on the crystal's structure and ground state.", "The gap in r²SCAN is typically 20 to 30% too narrow, by our tests."], "structure": {"origin_choice": 2, "cell": {"a": 7.049, "c": 29.966}, "sites": [["Al", "8c", 0, 0, 0], ["Al", "8e", 0, 0.25, 0.2047], ["Al", "16h", 0, 0.0204, 0.6683], ["S", "16h", 0, 0.0072, 0.7496], ["S", "16h", 0, 0.013, 0.078], ["S", "16h", 0, 0.0192, 0.4131]], "relaxed_in": "r²SCAN", "starting_structure": "a calculated one from the Materials Project", "slab": {"atoms": 80, "thickness_A": 30.0, "surface_cell": {"a": 7.05, "b": 7.05, "gamma": 90.0}}}, "values": {"surface_energy_J_per_m2": 0.29, "ionisation_energy_eV": 6.13, "electron_affinity_eV": 4.07, "ionisation_energy_hse06_eV": 6.53, "electron_affinity_hse06_eV": 3.94, "gap_at_face_eV": 1.9, "filled_surface_states_above_valence_top_eV": 0.17, "tensile_surface_stress_averaged_over_directions_N_per_m": 1.3, "outer_atoms_move_out_from_slab_middle_A": {"S": 0.1}}, "ground_state": {"method": "r²SCAN", "program": "dft", "energy_above_hull_meV_per_atom": 0, "magnetic_order": "none"}, "run_times": {"this_property": ["The learned potential PET-OMat, first guess at the structure, which DFT may not use (40 atoms): 12 s on 4 vCPUs (AMD EPYC).", "The learned potential PET-OMat, screening and relaxations of candidate slabs, 4 runs: from 2.4 min (at most 128 atoms, 1 face) to 11 min (at most 128 atoms, 10 faces) on 16 vCPUs (AMD EPYC), summing to 22 min.", "r²SCAN relaxation in a fixed cell, 8 runs (cell with vacuum): from 12 s (40 atoms, 9 k-points, 4 steps) to 2.2 min (200 atoms, 4 k-points, 6 steps) on 16 vCPUs (AMD EPYC), summing to 10 min.", "r²SCAN single point, 5 runs (40 atoms): from 20 s (4 k-points, cell with vacuum) to 39 s (36 k-points) on 4 vCPUs (AMD EPYC), summing to 2.4 min.", "r²SCAN single point, 14 runs: from 12 s (40 atoms, 45 k-points) to 6.9 min (200 atoms, 24 k-points, cell with vacuum) on 16 vCPUs (AMD EPYC), summing to 23 min.", "r²SCAN single point with band energies, 4 runs (cell with vacuum): from 29 s (80 atoms, 9 k-points, bands at 10 k-points) to 5.3 min (200 atoms, 6 k-points, bands at 14 k-points) on 16 vCPUs (AMD EPYC), summing to 16 min.", "r²SCAN single point with band energies, 2 runs (40 atoms, bands at 1 k-point): 15 s (9 k-points) and 20 s (25 k-points) on 4 vCPUs (AMD EPYC).", "HSE06 single point with band energies (40 atoms, 25 k-points, bands at 1 k-point): 26 s on 32 vCPUs (AMD EPYC).", "HSE06 single point, 4 runs (cell with vacuum): from 25 s (40 atoms, 4 k-points) to 2.8 min (120 atoms, 2 k-points) on 16 vCPUs (AMD EPYC), summing to 8.3 min.", "Together these used 22 vCPU-hours.", "These runs were for 5 cuts of its faces together."]}}